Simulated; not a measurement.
{"formula": "Sc3Cu", "space_group": "Immm", "property": "orbital make-up of the electronic states", "method": {"name": "r²SCAN, with Löwdin's projections of the states", "program": "our DFT code", "known_error": "In our tests on 61 crystals, our DFT code and VASP agreed within 0.05 eV on a centre and 1 point on a share nine times in ten, but another choice of orbitals often changes a share by 10 to 60% of itself, and typically moves a centre by 0.1 eV, or by 0.3 for an early metal's d and 0.7 for a metal's p."}, "notes": ["Our DFT code projects the states on free atoms' orbitals, made orthogonal by Löwdin's method, and our own script averages over energy, so counts and shares are approximate.", "A shell's centre is the mean energy of the middle 80% of its filled states, over all its element's atoms, and its marks are the means around their 10% and 90% points. Its count includes its share of the bonds, so a formally empty shell has one too.", "Energies are from the Fermi level, and states are counted down to −12 eV, or −17 for Sc 3d. A shell may have gaps between its marks, so its centre is a mean and needn't be a level. Weight in a distant band can pull a mark far out, and the centre too.", "Densities of states are of both spins, and are converged to about 5%, except beside narrow peaks and in dips. Those at the Fermi level are averaged over about 0.1 eV, so beside a steep edge they take in its tail.", "The rest of the states lies in shells that aren't named, such as most elements' outer s, or in no orbital, as between the atoms. Most metals' empty p shells aren't projected on, so their neighbours' counts and shares take in part of that weight.", "The d shell of Sc is wide enough to take in part of the neighbours' states, so its weight in the filled states and at the Fermi level can be too high."], "values": {"filled_shells": {"Sc 3d": {"electrons_per_atom": 1.9, "centre_eV": -1.12, "lower_mark_eV": -3.2, "upper_mark_eV": -0.2}, "Cu 3d": {"electrons_per_atom": 9.7, "centre_eV": -3.38, "lower_mark_eV": -3.6, "upper_mark_eV": -3.0}}, "states_at_the_fermi_level_per_eV_per_atom": 0.92, "mean_states_per_eV_per_atom_in_ranges_from_the_fermi_level": {"−1.5 to 0 eV": 0.89, "−0.3 to 0 eV": 0.99, "0 to 0.3 eV": 1.02, "0 to 1.5 eV": 1.12}, "shares_at_the_fermi_level_percent": {"Sc 3d": 81, "Cu 3d": 4, "the rest": 16}, "states_at_the_fermi_level_per_eV_per_atom_of_its_element": {"Sc 3d": 0.99, "Cu 3d": 0.14}}, "structure": {"cell": {"a": 3.375, "b": 4.824, "c": 10.222}, "sites": [["Sc", "2a", 0, 0, 0], ["Sc", "4j", 0.5, 0, 0.2923], ["Cu", "2c", 0.5, 0.5, 0]], "relaxed_in": "r²SCAN", "starting_structure": "a calculated one from the Alexandria database"}, "ground_state": {"method": "r²SCAN", "program": "our DFT code", "energy_above_hull_meV_per_atom": 72, "magnetic_order": "none"}, "notes_on_the_results": {"notes": ["Within 1.5 eV of the Fermi level the density of states, per eV and atom and averaged over about 0.1 eV, is highest (1.69) at the upper end of that range. Within 1.5 eV of the Fermi level it is lowest (0.40) at the lower end of that range.", "The remaining notes are on the crystal's structure and ground state.", "Another structure of this formula, one from Alexandria in space group Pnma, lies 52 meV per atom below the crystal."]}, "run_times": {"this_property": ["Our DFT code, r²SCAN single point with density of states (4 atoms, 11×11×11 k-mesh, 20×20×20 k-mesh for the density of states): 9 s on 16 vCPUs (AMD EPYC)."]}}